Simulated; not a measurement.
{"formula": "AgFeF5", "space_group": "C2/c", "property": "phonon spectrum", "method": {"name": "harmonic phonons by finite displacements in r²SCAN+U", "program": "The DFT code for the forces and phonopy 4.13 for the interpolation, with our own scripts for the force constants and sums", "known_error": "In our tests of r²SCAN on magnetic insulators, mostly with a U, the highest optical frequency at Γ, without any longitudinal shift, was typically 1% from the measured one and at worst 35% (17 crystals), and the entropy, which lacks the spins' part, up to 22% too low (4)."}, "notes": ["The force constants are from frozen waves at 6 distinct wavevectors, on a superlattice that is at least 10 Å across.", "The LO–TO splitting is from Born charges and ε∞ found by perturbation theory with PBEsol+U, on the crystal as relaxed in PBEsol+U, with a U of 5 eV on Ag and 3.5 eV on Fe, so the longitudinal modes and the highest frequency are less sure than the rest.", "The optical frequencies at Γ are without the shift of the longitudinal modes.", "The sums over the modes are given whether or not the crystal survives to each temperature, and leave out anharmonicity, thermal expansion and the spins' part.", "An instability between the calculated wavevectors could be missed, as could a weak one to a uniform strain.", "The Debye temperature is that of a Debye spectrum with the same mean frequency, and can lie far from the usual one, which rests on the sound waves.", "Wavevectors q are in the reciprocal axes of the conventional cell.", "The remaining notes are on the crystal's structure and ground state.", "r²SCAN+U can choose the wrong magnetic order, or give one to a crystal that really has none."], "caution": "Some of these results are doubtful; see the notes after them.", "values": {"has_imaginary_modes": false, "highest_frequency_cm-1": 622, "optical_frequencies_at_gamma_cm-1": [52, 55, 60, 70, 95, 95, 96, 120, 129, 153, 158, 165, 166, 166, 182, 203, 204, 212, 217, 229, 245, 253, 265, 292, 311, 319, 341, 344, 368, 387, 391, 448, 470, 477, 510, 531, 534, 539, 585], "highest_longitudinal_frequency_at_gamma_cm-1": 622, "frequencies_at_zone_boundary_cm-1": {"q = (0, 0, 1/2)": [27, 27, 48, 48, 64, 64, 81, 81, 110, 110, 122, 122, 153, 153, 162, 162, 201, 201, 208, 208, 214, 214, 246, 246, 273, 273, 289, 289, 316, 316, 367, 367, 381, 381, 458, 458, 510, 510, 532, 532, 594, 594], "q = (1/2, 1/2, 0)": [51, 58, 68, 73, 89, 91, 103, 104, 105, 115, 132, 132, 148, 151, 166, 170, 173, 184, 192, 208, 211, 226, 228, 248, 262, 268, 280, 293, 296, 316, 321, 380, 424, 428, 430, 459, 469, 510, 553, 568, 591, 602], "q = (1, 0, 0)": [52, 58, 64, 70, 77, 82, 89, 89, 96, 117, 122, 129, 138, 156, 162, 163, 171, 182, 191, 194, 202, 205, 223, 243, 246, 260, 285, 326, 345, 349, 362, 378, 392, 447, 471, 475, 483, 510, 530, 533, 534, 582], "q = (1/2, 1/2, 1/2)": [54, 55, 70, 72, 86, 102, 103, 106, 107, 115, 119, 141, 153, 153, 165, 176, 182, 189, 204, 208, 216, 231, 232, 256, 259, 274, 292, 293, 309, 310, 313, 314, 423, 423, 449, 449, 483, 483, 568, 568, 602, 602], "q = (1, 0, 1/2)": [56, 56, 81, 81, 81, 81, 88, 88, 114, 114, 133, 133, 146, 146, 158, 158, 179, 179, 202, 202, 219, 219, 223, 223, 272, 272, 295, 295, 342, 342, 352, 352, 419, 419, 461, 461, 497, 497, 532, 532, 578, 578]}, "dispersion_cm-1": {"(ζ, 0, 0)": {"ζ = 0": [0, 0, 0, 52, 55, 60, 70, 95, 96, 104, 120, 130, 153, 162, 165, 166, 173, 182, 203, 204, 212, 217, 241, 245, 253, 265, 292, 313, 319, 342, 344, 368, 387, 391, 470, 477, 510, 531, 534, 539, 554, 585], "ζ = 1/2*": [49, 55, 58, 59, 87, 90, 90, 93, 96, 113, 122, 124, 147, 156, 157, 165, 177, 194, 195, 196, 214, 220, 231, 231, 255, 294, 295, 295, 321, 325, 347, 385, 419, 420, 424, 496, 509, 529, 536, 536, 553, 588], "ζ = 1": [52, 58, 64, 70, 77, 82, 89, 89, 96, 117, 122, 129, 138, 156, 162, 163, 171, 182, 191, 194, 202, 205, 223, 243, 246, 260, 285, 326, 345, 349, 362, 378, 392, 447, 471, 475, 483, 510, 530, 533, 534, 582]}, "(0, ζ, 0)": {"ζ = 0": [0, 0, 0, 52, 55, 60, 70, 95, 95, 96, 120, 129, 153, 158, 165, 166, 166, 182, 203, 204, 217, 229, 229, 245, 253, 265, 292, 311, 320, 341, 347, 368, 387, 391, 448, 470, 477, 510, 531, 539, 585, 622], "ζ = 1/2*": [8, 41, 62, 66, 75, 82, 96, 107, 117, 125, 131, 136, 137, 147, 155, 163, 173, 184, 199, 204, 214, 225, 225, 240, 257, 262, 269, 288, 295, 343, 349, 377, 383, 422, 446, 468, 469, 510, 543, 555, 588, 597], "ζ = 1": [52, 58, 64, 70, 77, 82, 89, 89, 96, 117, 122, 129, 138, 156, 162, 163, 171, 182, 191, 194, 202, 205, 223, 243, 246, 260, 285, 326, 345, 349, 362, 378, 392, 447, 471, 475, 483, 510, 530, 533, 534, 582]}, "(0, 0, ζ)": {"ζ = 0": [0, 0, 0, 52, 55, 60, 70, 95, 96, 101, 120, 129, 153, 159, 165, 166, 181, 182, 203, 212, 212, 217, 241, 245, 253, 265, 292, 311, 319, 344, 368, 372, 387, 391, 449, 470, 477, 531, 534, 539, 585, 591], "ζ = 1/4*": [13, 26, 41, 54, 57, 58, 70, 92, 98, 114, 117, 137, 140, 159, 160, 166, 188, 195, 204, 211, 211, 218, 245, 245, 256, 266, 287, 313, 318, 334, 366, 372, 378, 387, 451, 465, 489, 529, 532, 533, 589, 593], "ζ = 1/2": [27, 27, 48, 48, 64, 64, 81, 81, 110, 110, 122, 122, 153, 153, 162, 162, 201, 201, 208, 208, 214, 214, 246, 246, 273, 273, 289, 289, 316, 316, 367, 367, 381, 381, 458, 458, 510, 510, 532, 532, 594, 594]}}, "density_of_states": {"bin_width_cm-1": 40, "percent_of_modes": [1, 11, 12, 12, 10, 11, 6, 7, 6, 3, 4, 5, 4, 4, 4, 1]}, "mean_frequency_cm-1": 258, "mean_frequency_by_element_cm-1": {"Ag": 147, "Fe": 284, "F": 275}, "debye_temperature_of_the_mean_frequency_K": 495, "widest_gap_cm-1": 0, "zero_point_energy_meV_per_atom": 47.9, "vibrational_free_energy_meV_per_atom": {"50 K": 47, "100 K": 45, "200 K": 30, "298 K": 6, "600 K": -106, "1000 K": -312}, "vibrational_entropy_J_per_K_mol_atoms": {"50 K": 2.9, "100 K": 8.6, "200 K": 19.1, "298 K": 27.0, "600 K": 43.0, "1000 K": 55.4}, "isochoric_heat_capacity_J_per_K_mol_atoms": {"50 K": 5.3, "100 K": 11.6, "200 K": 18.4, "298 K": 21.3, "600 K": 23.9, "1000 K": 24.6}, "isochoric_specific_heat_at_298_K_J_per_g_K": 0.577, "mean_on_site_force_constant_N_per_m": {"Ag": 212, "Fe": 329, "F": 114}, "rms_displacement_along_one_axis_at_298_K_Å": null, "rms_displacement_along_one_axis_at_0_K_Å": null, "rms_displacement_by_axis_at_298_K_Å": null}, "structure": {"cell": {"a": 7.322, "b": 7.829, "c": 7.677, "beta": 115.61}, "sites": [["Ag", "4a", 0, 0, 0], ["Fe", "4b", 0, 0.5, 0], ["F", "4e", 0, 0.4649, 0.25], ["F", "8f", 0.0289, 0.2608, 0.9776], ["F", "8f", 0.2086, 0.0273, 0.3774]], "relaxed_in": "r²SCAN+U (U = 2.5 eV on Fe)", "starting_structure": "a calculated one, made by putting other elements into a structure from the Materials Project or the Crystallography Open Database and relaxing it with the learned potential PET-OMat"}, "ground_state": {"method": "r²SCAN+U", "program": "dft", "energy_above_hull_meV_per_atom": 19, "magnetic_order": "antiferromagnetic"}, "notes_on_the_results": {"notes": ["No mode is imaginary at the wavevectors that were calculated. Between them the interpolation dips to 12i cm⁻¹ in a few modes, which is probably its own error. Calculated directly at q = (0, 1/3, 0), where it gave 12i, the lowest mode is 14 cm⁻¹.", "The zone's boundary is listed only where a wave doubles the cell. The softest mode there has 41% of its kinetic energy on F, 39% on Ag and 20% on Fe, and moves the atoms mostly along b. F moves furthest.", "The spectrum has no gap wider than 6 cm⁻¹.", "The displacements are unsettled and may be far off, and the sums at 50 to 200 K are less sure than the rest, since they rest on the longest waves, which the interpolation makes too soft.", "The forces are those of its calculated antiferromagnetic order at 0 K.", "The dispersion's lines are in the reciprocal axes of the conventional cell, and run from Γ up to the wave that doubles the primitive cell. A point with * is interpolated, which is least sure for the lowest branches, and can make a real mode imaginary. At ζ = 0 the longitudinal modes have their shift for that direction. Here the interpolation may well make the lowest modes too soft.", "The remaining notes are on the crystal's structure and ground state.", "The crystal has moments on Ag, which has no U, and in our tests on such compounds the gap in r²SCAN+U was typically a third of HSE06's."]}, "run_times": {"this_property": ["r²SCAN+U single point, 119 runs (spin-polarised): from 14 s (14 atoms, 128 k-points) to 3.3 min (84 atoms, 24 k-points) on 16 vCPUs, summing to 92 min.", "PBEsol+U single point, 4 runs (14 atoms, spin-polarised): from 10 s (30 k-points, light settings) to 17 s (48 k-points) on 4 vCPUs (AMD EPYC), summing to 54 s.", "PBEsol+U single point (14 atoms, 243 k-points, spin-polarised): 19 s on 16 vCPUs (AMD EPYC).", "PBEsol+U search for the lowest filling of the orbitals, 2 runs (14 atoms, 18 k-points, spin-polarised, light settings): 11 to 15 s each on 4 vCPUs (AMD EPYC).", "PBEsol+U relaxation (14 atoms, 48 k-points, spin-polarised, 7 steps): 15 s on 16 vCPUs (AMD EPYC).", "PBEsol+U single point with band energies, 3 runs (14 atoms, 243 k-points, spin-polarised): from 19 s (bands at 17 k-points) to 41 s (bands at 191 k-points) on 16 vCPUs (AMD EPYC), summing to 88 s.", "PBEsol+U DFPT permittivity and Born charges with their ground state (14 atoms, 100 k-points, further k-points of its own for the field's response, spin-polarised): 3.3 min on 16 vCPUs (AMD EPYC).", "phonopy, phonon spectrum and thermal properties from given force constants (14 atoms): 7 s on 4 vCPUs (AMD EPYC).", "phonopy, phonon density of states from given force constants (14 atoms): 3 s on 4 vCPUs (AMD EPYC).", "phonopy, phonon dispersion from given force constants (14 atoms): 2 s on 4 vCPUs (AMD EPYC).", "Together these used 26 vCPU-hours."]}}